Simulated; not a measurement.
{"formula": "Ca3VI8", "space_group": "R-3m", "property": "relaxed structure and formation energy", "method": {"name": "r²SCAN+U+rVV10 (U = 1 eV on V)", "program": "our DFT code", "known_error": "On oxides and halides with a U in our tests, it missed measured formation enthalpies by 0.03 eV per atom and volumes by 2% on average. Its competing phases and elements may have used any of our builds. Put on one zero, their energies agreed within 0.13 meV per atom in nine of ten, but about one magnetic run in fifty ended in another state."}, "notes": ["A learned potential took the relaxation's first steps, and DFT finished it. No distortion of lower symmetry was looked for, except any that an order of spins or orbitals brings, so the crystal may be unstable against one.", "The values with spin–orbit coupling rest on a further run, with no atom moved and the spins started along c. All the others leave it out. In our tests on six compounds, our DFT code and VASP differed by 0.01 eV per atom on average in the coupling's effect on the formation energy.", "The hull is built from a list of measured and predicted phases of these elements, in the same method. Most of those were relaxed by a learned potential and then loosely by DFT, which in a few left the potential's cell as it was.", "The energies of the metals with a U, and of O₂, F₂ and Cl₂, each have a shift that is fitted to measured formation enthalpies.", "A label such as I1 counts that element's sites, in the structure's order.", "The formation energy is relative to fcc Ca, V's fitted energy and solid I₂.", "Our list of phases has no other structure of this formula, so none was compared.", "Its gap is called direct or indirect in the zone of the magnetic cell, which is twice as large as the crystal's primitive cell and folds its bands.", "In our tests on five chlorides and bromides, the gap in r²SCAN with a U was up to 1.5 eV too narrow.", "r²SCAN+U+rVV10 can choose the wrong magnetic order, or give one to a crystal that really has none."], "values": {"formation_energy_eV_per_atom": -1.562, "energy_above_hull_meV_per_atom": 18, "band_gap_eV": 2.94, "gap_is_direct": true, "least_direct_gap_eV": 2.94, "density_g_per_cm3": 4.26, "volume_Å3_per_atom": 38.55, "magnetic_order": "antiferromagnetic", "kind_of_order_is_decided_in_this_method": true, "net_moment_μB_per_formula_unit": 0.0, "formation_energy_with_spin_orbit_eV_per_atom": -1.543, "band_gap_with_spin_orbit_eV": 2.91, "dimensions_of_bonding": 2, "is_polar": false, "nearest_neighbours_Å": {"V–I": 2.92, "Ca–I": 3.1}, "neighbours": {"Ca": "6 I (2 at 3.10 and 4 at 3.12 Å) [CaI₆ octahedron, angles 84 to 96°]", "V": "6 I at 2.92 Å [VI₆ octahedron]", "I1": "3 Ca at 3.10 Å", "I2": "1 V at 2.92 Å and 2 Ca at 3.12 Å"}, "lowest_mixture_of_other_formulas": [{"formula": "CaI2", "space_group": "P-3m1", "share_of_atoms": 0.75, "formation_energy_eV_per_atom": -1.849, "structure_is_from": "the Materials Project"}, {"formula": "VI2", "space_group": "P-3m1", "share_of_atoms": 0.25, "formation_energy_eV_per_atom": -0.774, "structure_is_from": "the Materials Project"}], "energy_above_that_mixture_meV_per_atom": 18}, "structure": {"cell": {"a": 8.746, "c": 20.948}, "sites": [["Ca", "9d", 0.5, 0, 0.5], ["V", "3b", 0, 0, 0.5], ["I", "6c", 0, 0, 0.2523], ["I", "18h", 0.156, 0.844, 0.5818]], "relaxed_in": "r²SCAN+U+rVV10 (U = 1 eV on V)", "before_relaxation": {"source": "a calculated one from the Alexandria database", "space_group": "C2/m", "cell": {"a": 15.32, "b": 8.847, "c": 9.311, "beta": 123.78}, "sites": [["Ca", "2a", 0, 0, 0], ["Ca", "4e", 0.25, 0.25, 0], ["V", "2b", 0, 0.5, 0], ["I", "4i", 0.2457, 0, 0.2338], ["I", "4i", 0.2723, 0, 0.7808], ["I", "8j", 0.0028, 0.2697, 0.781]]}}, "notes_on_the_results": {"notes": ["The crystal's relaxation began in space group C2/m with 12 atoms in the primitive cell, and ended within 0.03 Å of the higher symmetry of space group R-3m.", "Through its 6 I, Ca shares edges with 4 Ca and 2 V. Through its 6 I, V shares edges with 6 Ca.", "The strongest bonds, judged by their lengths, form layers, and the shortest contact between those is I–I at 4.20 Å.", "The spins lie 8.6 Å or more apart and hardly couple, so they would be paramagnetic at all but the lowest temperatures.", "Occupations of the d shells' natural orbitals, out of 1 for each spin, with U = 1 eV on V: V, majority 0.99 × 3, 0.18 × 2 and minority 0.13 × 2, 0.03 × 3."]}, "run_times": {"relaxation_and_ground_state": ["The learned potential PET-OMat, first guess at the structure, which DFT may not use (12 atoms): 11 s on 4 vCPUs (AMD EPYC).", "Our DFT code, r²SCAN+U+rVV10 single point, 4 runs (12 atoms): from 16 s (24 k-points, light settings) to 35 s (24 k-points, spin-polarised) on 4 vCPUs (Intel Xeon), summing to 1.7 min.", "Our DFT code, r²SCAN+U+rVV10 single point, 10 runs (spin-polarised, light settings): from 9 s (24 atoms, 15 k-points) to 43 s (24 atoms, 30 k-points) on 16 vCPUs, summing to 4.0 min.", "Our DFT code, r²SCAN+U+rVV10 relaxation, 5 runs (spin-polarised): from 8 s (12 atoms, 24 k-points, 2 steps) to 62 s (24 atoms, 48 k-points, 2 steps) on 16 vCPUs, summing to 2.6 min.", "Our DFT code, r²SCAN+U+rVV10 single point with band energies, 4 runs (24 atoms, spin-polarised): from 31 s (8 k-points, bands at 10 k-points) to 2.4 min (48 k-points, bands at 49 k-points) on 16 vCPUs (Intel Xeon), summing to 5.7 min.", "Our DFT code, r²SCAN+U+rVV10+SOC single point with band energies (24 atoms, 8 k-points, bands at 10 k-points): 93 s on 16 vCPUs (Intel Xeon).", "Together these used 3.8 vCPU-hours."]}}